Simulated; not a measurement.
{"formula": "SiS2", "space_group": "Ibam", "property": "relaxed structure and ground state", "method": {"name": "vdW-DF-cx", "program": "VASP 6.6.1", "in_general": "The crystal is relaxed with density functional theory in VASP, a plane-wave PAW code, using vdW-DF-cx, a nonlocal van der Waals functional, with spin. DFT starts from a learned potential's guess (PET-MAD or PET-OMat) where that lies near the starting structure, and from the starting structure too where the guess goes far. A few collinear magnetic orders are tried wherever a moment survives, and the relaxation keeps the starting symmetry unless such an order lowers it. All this is at 0 K, for perfectly ordered crystals, without zero-point energy, spin–orbit coupling or a Hubbard U. VASP gives the energies, forces and stresses, and our own optimiser moves the atoms and the cell, with the stress corrected for the finite cutoff."}, "values": {"volume_Å3_per_atom": 24.26, "density_g_per_cm3": 2.1, "formation_energy_eV_per_atom": -0.662, "band_gap_eV": 2.66, "least_direct_gap_eV": 2.97, "magnetic_order": "none"}, "structure": {"cell": {"a": 5.528, "b": 9.486, "c": 5.552}, "sites": [["Si", "4a", 0, 0, 0.25], ["S", "8j", 0.2134, 0.1196, 0]], "relaxed_in": "vdW-DF-cx", "starting_structure": "a measured one from the Crystallography Open Database", "before_relaxation": {"space_group": "Ibam", "cell": {"a": 5.6, "b": 9.55, "c": 5.53}, "sites": [["Si", "4a", 0, 0, 0.25], ["S", "8j", 0.208, 0.119, 0]]}}, "measured": ["Measured at an unlisted temperature: a = 5.600 Å, b = 9.550 Å and c = 5.530 Å (Zintl and Loosen, Zeitschrift für Physikalische Chemie, 1935; COD 1010272). Cells that old were often given in kX units, and so may be 0.2% too short. The relaxed volume is 1.6% smaller. In the measured cell, the relaxed fractional coordinates put every atom within 0.04 Å of its measured place."], "notes_on_the_results": {"notes": ["Relaxed SiS₂: space group Ibam, 6 atoms in the primitive cell, 24.26 Å³ per atom, 2.10 g/cm³", "Neighbours: Si has 4 S at 2.15 Å [SiS₄ tetrahedron, angles 99 to 116°]. S has 2 Si at 2.15 Å (81° apart). The shortest Si–Si distance is 2.78 Å.", "The strongest bonds, judged by their lengths, form chains, and the shortest contact between those is S–S at 3.71 Å.", "Formation energy: −0.662 eV per atom, from Si (space group Fd-3m) and orthorhombic S₈ (space group Fddd).", "Magnetism: no moments survive from a start with parallel spins.", "Band gap (vdW-DF-cx): 2.66 eV, indirect, from a point near k = (0.56, 0, 0) to a point near k = (0, 1, 0.13). The least direct gap is 2.97 eV, at the zone-boundary point k = (0, 1, 0). Here k is in the reciprocal axes of the conventional cell."]}, "run_times": {"this_calculation": ["VASP, vdW-DF-cx single point (6 atoms, 32 k-points, spin-polarised, light settings): 30 s on 16 vCPUs (AMD EPYC).", "The learned potential PET-OMat, finite-difference Hessian to precondition DFT's relaxation, 2 runs (6 atoms): 9 to 10 s each on 4 vCPUs (AMD EPYC).", "VASP, vdW-DF-cx relaxation, 2 runs (6 atoms): 59 s (128 k-points, 3 steps) and 2.0 min (32 k-points, 6 steps) on 16 vCPUs (AMD EPYC).", "VASP, vdW-DF-cx single point with band energies (6 atoms, 72 k-points, bands at 113 k-points): 36 s on 16 vCPUs (Intel Xeon).", "Together these used 66 vCPU-minutes."]}}